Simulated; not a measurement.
{"material": "amorphous Si₈₅Al₁₅ oxynitride with 50% N", "nominal_atomic_percent": {"Al": 5.91, "N": 30.31, "O": 30.31, "Si": 33.46}, "how_its_cells_were_made": "The learned potential PET-MAD-S 1.6 cooled 6 melts of about 100 atoms (starting temperature 3700 to 4300 K) at 81 to 95 K/ps, with its pressure corrected to DFT's, to 45% of their starting temperature, and then to 300 K in a few ps. VASP, in r²SCAN+rVV10 without spin, then relaxed each glass's atoms and volume at 0 K. Springs kept the hot anions from pairing. So fast a quench leaves more disorder than a real glass has, and the composition may really crystallise or unmix.", "cell": "Number 5 of 6. One cell's values scatter about the glass's.", "atoms_in_the_cell": {"Al": 6, "N": 30, "O": 30, "Si": 33}, "structure": {"method": "A learned potential's quench, last relaxed in r²SCAN+rVV10 by our DFT code.", "cubic_cell_side_angstrom": 10.546, "positions_angstrom": {"Al": [[6.98, 9.79, 1.39], [6.69, 0.45, 5.77], [6.82, 7.77, 4.1], [3.21, 7.36, 5.53], [0.15, 2.48, 4.43], [3.09, 2.5, 4.83]], "N": [[3.87, 7.72, 1.79], [9.53, 2.34, 3.02], [7.2, 0.61, 9.84], [2.74, 8.74, 9.98], [0.12, 5.89, 4.68], [6.52, 4.56, 5.18], [8.39, 7.15, 9.14], [8.48, 3.02, 0.62], [2.98, 10.4, 7.45], [2.88, 6.21, 3.94], [7.25, 0.93, 1.95], [5.97, 7.31, 5.77], [1.12, 8.17, 3.23], [8.32, 5.88, 6.62], [1.59, 3.57, 4.6], [2.79, 10.1, 2.08], [3.39, 2.92, 0.19], [3.77, 7.86, 7.27], [1.39, 0.74, 3.92], [1.54, 6.5, 1.15], [7.3, 1.74, 4.61], [6.06, 8.73, 8.63], [1.06, 8.46, 7.72], [10.52, 5.39, 7.46], [8.77, 7.77, 3.88], [0.55, 3.81, 10.32], [6.12, 6.35, 3.05], [9.33, 3.52, 5.46], [9.31, 9.8, 8.63], [3.07, 9.11, 4.88]], "O": [[8.65, 4.56, 9.09], [9.33, 2.01, 8.89], [1.26, 1.66, 1.18], [7.24, 9.5, 4.91], [7.56, 0.81, 7.21], [4.72, 3.07, 8.25], [8.16, 8.94, 0.49], [4.63, 0.79, 9.29], [0.41, 0.6, 7.03], [4.9, 4.07, 2.54], [2.19, 5.99, 6.25], [9.2, 10.45, 3.6], [7.58, 4.01, 3.07], [6.04, 6.94, 0.23], [5.23, 9.69, 0.49], [2.15, 4.23, 1.95], [5.32, 9.89, 6.38], [4.14, 1.12, 5.18], [9.73, 9.21, 5.94], [10.0, 4.87, 1.95], [0.02, 8.17, 10.42], [5.91, 2.73, 0.14], [3.32, 2.18, 2.85], [2.44, 2.29, 6.79], [4.01, 3.81, 5.74], [2.59, 4.41, 8.11], [6.17, 6.08, 8.07], [1.68, 1.55, 9.17], [6.31, 8.64, 2.51], [1.74, 6.4, 9.17]], "Si": [[0.9, 4.91, 1.12], [3.58, 3.46, 1.83], [8.39, 0.69, 8.58], [1.99, 9.64, 3.68], [9.71, 5.12, 5.93], [5.78, 10.21, 9.5], [7.75, 3.34, 4.91], [10.34, 7.28, 3.84], [2.45, 7.05, 2.54], [7.23, 1.85, 0.53], [5.54, 7.29, 1.79], [3.74, 10.29, 5.92], [8.83, 9.29, 4.63], [1.48, 7.54, 10.28], [2.63, 8.83, 8.14], [3.54, 3.48, 7.22], [6.08, 4.78, 3.47], [10.46, 9.57, 7.36], [9.13, 8.56, 9.82], [6.64, 5.87, 6.41], [9.01, 5.86, 8.19], [6.65, 7.17, 9.26], [1.83, 1.05, 7.65], [3.59, 9.17, 0.88], [8.96, 3.62, 2.13], [1.59, 5.64, 7.78], [2.11, 1.08, 2.41], [5.37, 8.33, 7.06], [9.45, 3.35, 9.8], [8.28, 1.22, 3.27], [1.76, 5.21, 4.74], [1.71, 2.53, 10.43], [4.67, 2.38, 9.71]]}}, "density": {"method": "The volume that VASP's r²SCAN+rVV10 gave after the learned potential's quench.", "known_error": "It was 4% from the measured density (root mean square) in 45 oxide glasses and dense films.", "g_per_cm3": 2.82}, "thermal_conductivity": {"method": "Calculated by the harmonic theory of Allen and Feldman, in r²SCAN+rVV10 without spin, by our plane-wave PAW DFT code. That relaxed the cell's atoms again at its volume, to 0.003 eV/Å, and found its force constants by perturbation theory, at 500 eV and Γ. They were interpolated to 4×4×4 wavevectors, with the long-ranged forces of the Born charges. A mode's diffusivity sums its couplings to the others by the heat flux, and we gave that sum's delta function a Gaussian's standard deviation of 1.7 meV, which is four spacings of the lower half of the modes. The modes have Bose–Einstein statistics, and the structure is frozen at every temperature. Anharmonicity, the long free paths of sound waves, any electrons' heat and a film's interfaces are left out.", "known_error": "It usually reads low, and it failed its check on films. For about 55 bulk oxide glasses at room temperature, it gave a median 0.8 of the measured value, and 0.65 to 1.1 for eight in ten. About a quarter of those were measured as diffusivities, which we multiplied by our own heat capacities. For 19 oxide and nitride films the median was 0.8 too, but that range was 0.5 to 1.6, and it predicted the changes between one laboratory's films no better than assuming none. In–Zn and In–Ga–Zn oxides read 0.45 to 0.75, and no oxide of Hf or Zr could be checked. Other temperatures are nearly unchecked, and the cold values can be much lower still, as Si₃N₄'s was at 100 K.", "at_300_k_w_per_m_k": 1.26, "along_x_y_and_z_at_300_k_w_per_m_k": [1.21, 1.27, 1.3], "by_temperature_w_per_m_k": {"100 K": 0.503, "150 K": 0.781, "200 K": 0.99, "250 K": 1.14, "300 K": 1.26, "400 K": 1.42, "500 K": 1.51, "600 K": 1.57}}, "dielectric_response": {"method": "Perturbation theory in r²SCAN+rVV10 by our DFT code, on a shifted 2×2×2 mesh, with the ions' part from the harmonic modes at Γ. One soft mode can dominate that part in a cell.", "known_error": "These weren't themselves checked against measurements. In 356 oxide cells both constants were a median 2% above those of a method in VASP, whose static constant erred by about 25% against measured oxides. That one was 1.6 to 1.8 times too high for five of nine films with much La or Zr, and only 0.4 to 0.6 of the four highest measured constants, those of Nb₂O₅, SrTa₂O₆, LaLuO₃ and a bismuth borate.", "electronic_dielectric_constant": 3.2, "static_dielectric_constant": 7.23, "mean_born_charges_e": {"Al": 2.92, "N": -2.23, "O": -1.91, "Si": 3.23}}, "run_times": ["r²SCAN+rVV10 relaxation, perturbation theory with a field and Allen–Feldman sums in our DFT code (99 atoms): 409 s on 16 vCPUs (AMD EPYC)."]}